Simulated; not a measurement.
{"material": "amorphous SiO₂/largely crystalline HfO₂ with an oxide layer of 50% Bi and 50% Sc, at 3.6×10¹⁴ cations/cm²", "family": "thinner and thicker dipole layers between amorphous silica and largely crystalline hafnia", "design": {"dopant": "Sc", "codopant": "Bi", "share": 50, "cations": 4}, "added_cations_1e14_per_cm2": {"Bi": 1.81, "Sc": 1.81}, "method": "Learned potentials made this structure. NEP89 quenched the two films, and PET-MAD relaxed them, and then, with every mass set to 25 u, melted the middle of the stack at 5000 K, held it at 3200 K for 4.5 ps, cooled it to 1400 K in 9 ps and then to 100 K, and relaxed it. r²SCAN at 500 eV (PAW, Γ point, dipole correction) then relaxed it for up to 12 steps, towards 0.12 eV/Å. Atoms tagged 0 stayed where the potentials put them, and those tagged 2 moved as one body. The undoped stacks' and crystalline oxides' values were calculated beforehand in the DFT code, with the same PAW files. A threshold shift is the vacuum step of a blank, which is the same stack with a layer of HfO₂, less this stack's. The blank's layer has as many cations as this one. What HSE06 adds to the blank is taken from a blank with eight. No cell was tested for whether bonds still join the silica to the hafnia.", "check_against_measurements": "At this dose the method failed its check. With La, Al and Y, mean shifts from the blank were 0.165 V off, where predicting no shift gives 0.166, though the three came out in the measured order. From the stack with no layer, which wasn't the check's zero, they were 0.05 V off. The measured values were interpolated or scaled from other doses, and the other elements and quantities are unchecked at this one. No measured shift was compared for Bi. Measured with Sc alone, in other stacks: −0.05 V for a whole film of its oxide, with fixed charge taken out (Adachi et al., ECS Transactions 11(4), 157, 2007).", "limits": "There is no silicon channel, gate metal or fixed charge, and the layer was put at the interface by hand. The potentials have no explicit long-range electrostatics. PET-MAD's energies favour large dipoles more than r²SCAN's do, so it probably exaggerates differences between layers. The slab's free faces can set its gap. The melt's height is fixed by an assumed volume for each oxide, which the added thickness mostly repeats.", "note": "This is one small glass. Its step scatters from glass to glass by 0.6 to 1.2 V, depending on the layer, so only the mean of many is a prediction. A state's shares are as the DFT code divides it among the atoms, and another division would give other shares.", "zero_of_the_shifts": "The blank only adds HfO₂ to HfO₂, which should shift nothing, yet its vacuum step lies 0.21 ± 0.05 V from that of the stack with no layer, for an unknown cause. So the zero of these shifts is unsure by about that much, and those from the blank were mostly more negative than the measured ones.", "threshold_shift_of_all_cells_V": {"mean": -0.332, "standard_error": 0.062, "cells": 126, "mean_from_the_stack_with_no_layer": -0.119}, "r2SCAN": {"vacuum_step_hafnia_less_silica_eV": -0.658, "slab_gap_eV": 2.868, "highest_filled_state_shares": {"O": 0.94, "Si": 0.0, "Hf": 0.04, "Bi": 0.0, "Sc": 0.02}, "lowest_empty_state_shares": {"O": 0.41, "Si": 0.04, "Hf": 0.0, "Bi": 0.53, "Sc": 0.02}, "threshold_shift_V": -1.817, "largest_force_left_eV_per_angstrom": 0.118, "dopants": {"Bi": {"effective_coordination_number": 3.11, "oxygen_bond_angstrom": 2.165, "share_of_its_oxygens_on_Si": 0.83, "share_of_its_oxygens_on_Hf": 0.33}, "Sc": {"effective_coordination_number": 3.49, "oxygen_bond_angstrom": 1.969, "share_of_its_oxygens_on_Si": 0.43, "share_of_its_oxygens_on_Hf": 0.57}}, "Si_O_Si_bridges": 43, "oxygens_on_one_Si": 10, "O_O_bonds": 0}, "structure_from_the_learned_potentials": {"cell_angstrom": [10.5, 10.5, 28.0], "elements": "O O O O O O Si Si Si O O O Si O Si Si Si Si O O O O O Si O O O Si O O Si O O O Si O O O Si O O Si O O O O O Si Si O Si O O O O O Si O O Si O Si O Si Si Si O O Si O O O O Hf Hf O Hf Hf O O Hf O O O Hf O O O O O O O Hf O Hf O O O O O Hf Hf O O O Hf Hf Hf O Hf O Hf O O O Hf O Hf O O O O O Hf O O O O O Hf O O Hf O Hf O O O Hf O O Hf Hf O O O Bi Sc Sc O O O Bi O", "tags": "1100110000001101000110000111010110110110110000010000101110000101010101111222211212222121212221212122212221121111211212122121111222121111111122121111111111", "positions_angstrom": [[1.668, 0.91, 15.561], [2.736, 4.674, 10.034], [2.245, 6.961, 5.994], [9.739, 0.756, 5.207], [1.408, 8.908, 12.079], [7.535, 9.77, 9.648], [4.377, 3.445, 6.775], [8.325, 4.834, 6.555], [2.793, 5.748, 6.922], [3.972, 4.904, 6.143], [1.731, 2.239, 8.845], [9.006, 8.667, 5.535], [5.15, 10.372, 12.022], [4.104, 9.206, 12.312], [6.05, 4.673, 8.783], [8.005, 0.579, 12.399], [5.438, 9.182, 6.611], [8.047, 7.608, 6.332], [8.058, 1.578, 6.978], [3.671, 2.387, 10.751], [3.211, 7.194, 10.822], [2.16, 9.079, 7.744], [0.265, 2.458, 6.784], [9.608, 6.411, 8.566], [4.755, 3.789, 8.335], [6.979, 3.91, 9.875], [2.939, 7.333, 13.507], [10.431, 9.229, 11.461], [3.973, 8.956, 5.936], [8.134, 4.456, 12.248], [6.451, 1.424, 6.855], [7.642, 1.907, 11.512], [0.804, 5.094, 12.744], [10.213, 9.863, 7.414], [0.678, 2.167, 15.542], [1.209, 2.939, 11.378], [1.187, 9.284, 5.337], [5.298, 5.866, 9.669], [4.269, 2.672, 12.237], [9.506, 5.06, 7.668], [0.872, 3.258, 16.792], [1.459, 3.64, 12.861], [5.422, 9.258, 8.254], [1.712, 4.614, 7.394], [3.032, 2.526, 6.661], [6.487, 8.022, 6.205], [5.645, 2.652, 6.143], [3.618, 6.034, 9.758], [9.346, 2.083, 6.118], [3.34, 6.514, 8.234], [2.411, 8.58, 6.208], [6.914, 4.845, 7.402], [6.743, 9.96, 12.283], [8.411, 7.38, 7.941], [0.271, 9.414, 9.872], [9.484, 10.484, 11.973], [2.312, 3.068, 10.189], [0.404, 7.352, 8.337], [8.251, 6.157, 5.618], [1.647, 2.975, 7.416], [6.047, 0.08, 6.052], [2.881, 8.128, 12.151], [5.942, 1.275, 8.388], [7.14, 3.48, 11.448], [10.173, 9.781, 5.793], [6.077, 10.381, 9.217], [8.738, 3.546, 5.634], [5.084, 0.11, 10.443], [0.667, 8.96, 8.358], [5.642, 3.547, 12.158], [9.399, 7.982, 11.853], [4.726, 1.214, 12.837], [4.012, 4.243, 17.216], [2.115, 4.405, 21.261], [9.112, 4.399, 21.267], [0.363, 0.264, 20.969], [0.368, 6.989, 22.362], [7.353, 8.193, 18.62], [5.568, 9.485, 19.137], [7.366, 5.514, 20.982], [9.252, 10.408, 17.346], [7.366, 0.265, 20.976], [5.617, 5.845, 22.793], [0.347, 2.986, 20.778], [3.864, 1.736, 22.362], [4.12, 9.431, 17.002], [2.113, 0.596, 22.779], [1.955, 5.683, 15.508], [5.612, 3.033, 22.746], [2.251, 9.416, 19.117], [2.123, 8.289, 22.725], [3.882, 8.238, 20.773], [0.359, 1.737, 22.361], [9.635, 1.582, 15.85], [3.873, 6.991, 22.361], [9.187, 9.433, 19.136], [9.118, 8.286, 22.739], [9.044, 5.986, 14.678], [2.119, 5.849, 22.785], [2.106, 3.035, 22.728], [5.618, 9.65, 21.257], [0.263, 7.71, 18.538], [9.114, 0.591, 22.787], [3.867, 0.265, 20.967], [5.623, 8.287, 22.737], [7.39, 3.041, 18.56], [5.553, 0.339, 17.591], [5.618, 4.4, 21.27], [3.639, 1.358, 17.605], [4.033, 2.936, 18.712], [2.058, 3.735, 19.06], [5.626, 5.646, 17.505], [5.609, 0.59, 22.785], [9.169, 3.993, 19.141], [5.582, 6.957, 18.981], [7.362, 1.737, 22.369], [6.718, 1.96, 16.664], [9.114, 9.65, 21.26], [3.956, 6.745, 16.936], [9.121, 5.843, 22.791], [3.872, 2.986, 20.78], [0.15, 5.938, 17.464], [3.87, 5.513, 20.977], [2.24, 10.379, 17.197], [1.578, 8.52, 16.748], [5.687, 4.271, 19.115], [8.811, 1.613, 18.47], [9.105, 3.034, 22.745], [7.36, 2.984, 20.784], [2.116, 9.655, 21.253], [8.854, 6.89, 18.832], [0.364, 5.511, 20.976], [3.793, 8.048, 18.62], [5.752, 1.753, 18.998], [0.14, 2.669, 18.704], [6.958, 7.112, 16.852], [0.597, 0.756, 18.053], [9.509, 8.385, 16.854], [2.094, 5.192, 17.342], [7.467, 4.588, 17.09], [0.362, 8.236, 20.776], [7.37, 6.991, 22.368], [8.826, 6.297, 16.587], [7.372, 8.235, 20.779], [9.097, 6.241, 10.07], [7.898, 0.925, 13.96], [7.616, 7.829, 10.565], [2.704, 7.408, 15.413], [9.517, 5.818, 12.78], [7.31, 9.872, 17.266], [3.099, 3.431, 13.091], [0.673, 2.863, 14.075], [7.892, 2.664, 15.069], [2.156, 6.724, 18.802]]}, "structure_after_r2SCAN": {"cell_angstrom": [10.5, 10.5, 28.0], "elements": "O O O O O O Si Si Si O O O Si O Si Si Si Si O O O O O Si O O O Si O O Si O O O Si O O O Si O O Si O O O O O Si Si O Si O O O O O Si O O Si O Si O Si Si Si O O Si O O O O Hf Hf O Hf Hf O O Hf O O O Hf O O O O O O O Hf O Hf O O O O O Hf Hf O O O Hf Hf Hf O Hf O Hf O O O Hf O Hf O O O O O Hf O O O O O Hf O O Hf O Hf O O O Hf O O Hf Hf O O O Bi Sc Sc O O O Bi O", "tags": "1100110000001101000110000111010110110110110000010000101110000101010101111222211212222121212221212122212221121111211212122121111222121111111122121111111111", "positions_angstrom": [[2.209, 0.776, 15.457], [2.783, 4.663, 10.034], [2.245, 6.961, 5.994], [9.739, 0.756, 5.207], [1.556, 8.991, 12.037], [7.583, 9.752, 9.599], [4.377, 3.445, 6.775], [8.325, 4.834, 6.555], [2.793, 5.748, 6.922], [3.972, 4.904, 6.143], [1.731, 2.239, 8.845], [9.006, 8.667, 5.535], [5.275, 10.344, 12.024], [4.273, 9.144, 12.348], [6.05, 4.673, 8.783], [8.134, 0.607, 12.345], [5.438, 9.182, 6.611], [8.047, 7.608, 6.332], [8.058, 1.578, 6.978], [3.796, 2.377, 10.68], [3.257, 7.229, 10.775], [2.16, 9.079, 7.744], [0.265, 2.458, 6.784], [9.608, 6.411, 8.566], [4.755, 3.789, 8.335], [7.039, 3.919, 9.827], [2.996, 7.274, 13.423], [10.558, 9.26, 11.456], [3.973, 8.956, 5.936], [8.29, 4.405, 12.18], [6.451, 1.424, 6.855], [7.752, 1.884, 11.403], [0.974, 5.024, 12.7], [10.213, 9.863, 7.414], [1.146, 1.973, 15.476], [1.354, 2.858, 11.39], [1.187, 9.284, 5.337], [5.317, 5.866, 9.665], [4.424, 2.654, 12.162], [9.506, 5.06, 7.668], [1.342, 3.052, 16.728], [1.661, 3.593, 12.844], [5.422, 9.258, 8.254], [1.712, 4.614, 7.394], [3.032, 2.526, 6.661], [6.487, 8.022, 6.205], [5.645, 2.652, 6.143], [3.642, 6.036, 9.752], [9.346, 2.083, 6.118], [3.34, 6.514, 8.234], [2.411, 8.58, 6.208], [6.914, 4.845, 7.402], [6.885, 9.963, 12.253], [8.411, 7.38, 7.941], [0.331, 9.436, 9.86], [9.61, 10.513, 11.936], [2.404, 3.04, 10.172], [0.404, 7.352, 8.337], [8.251, 6.157, 5.618], [1.647, 2.975, 7.416], [6.047, 0.08, 6.052], [2.986, 8.144, 12.124], [5.942, 1.275, 8.388], [7.268, 3.464, 11.385], [10.173, 9.781, 5.793], [6.116, 10.367, 9.198], [8.738, 3.546, 5.634], [5.155, 0.059, 10.449], [0.667, 8.96, 8.358], [5.786, 3.529, 12.097], [9.542, 8.005, 11.837], [4.85, 1.202, 12.795], [4.577, 4.069, 17.149], [2.703, 4.186, 21.169], [9.7, 4.18, 21.175], [0.951, 0.045, 20.877], [0.956, 6.77, 22.27], [7.913, 8.004, 18.542], [6.133, 9.286, 19.039], [7.954, 5.296, 20.89], [9.808, 10.2, 17.246], [7.954, 0.046, 20.884], [6.205, 5.626, 22.701], [0.935, 2.767, 20.686], [4.452, 1.517, 22.27], [4.695, 9.261, 16.902], [2.701, 0.377, 22.687], [2.574, 5.412, 15.427], [6.2, 2.814, 22.654], [2.846, 9.24, 19.01], [2.711, 8.07, 22.633], [4.47, 8.019, 20.682], [0.947, 1.518, 22.269], [10.127, 1.311, 15.735], [4.461, 6.772, 22.27], [9.774, 9.222, 19.035], [9.707, 8.067, 22.647], [9.389, 5.876, 14.564], [2.707, 5.63, 22.693], [2.695, 2.817, 22.636], [6.206, 9.432, 21.166], [0.84, 7.522, 18.446], [9.703, 0.372, 22.695], [4.456, 0.046, 20.875], [6.211, 8.068, 22.645], [7.962, 2.846, 18.491], [6.125, 0.16, 17.511], [6.206, 4.181, 21.178], [4.202, 1.176, 17.515], [4.614, 2.741, 18.624], [2.633, 3.517, 18.962], [6.187, 5.469, 17.422], [6.198, 0.372, 22.693], [9.751, 3.782, 19.048], [6.149, 6.752, 18.909], [7.95, 1.518, 22.277], [7.264, 1.843, 16.618], [9.702, 9.431, 21.168], [4.556, 6.589, 16.827], [9.709, 5.624, 22.699], [4.46, 2.768, 20.689], [0.722, 5.782, 17.329], [4.458, 5.294, 20.885], [2.817, 10.209, 17.081], [2.152, 8.33, 16.672], [6.269, 4.07, 19.016], [9.374, 1.407, 18.376], [9.694, 2.815, 22.653], [7.948, 2.765, 20.692], [2.704, 9.436, 21.162], [9.423, 6.7, 18.717], [0.952, 5.293, 20.884], [4.371, 7.865, 18.517], [6.319, 1.544, 18.931], [0.696, 2.43, 18.643], [7.516, 6.95, 16.785], [1.163, 0.538, 17.941], [10.074, 8.199, 16.727], [2.625, 4.965, 17.281], [8.046, 4.417, 16.999], [0.95, 8.017, 20.684], [7.958, 6.772, 22.276], [9.373, 6.147, 16.499], [7.96, 8.016, 20.687], [9.13, 6.26, 10.083], [8.051, 0.965, 13.896], [7.691, 7.884, 10.642], [3.2, 7.19, 15.34], [9.704, 5.769, 12.656], [7.87, 9.69, 17.184], [3.296, 3.444, 13.022], [0.971, 2.755, 14.064], [8.452, 2.608, 15.068], [2.733, 6.526, 18.699]]}, "run_times": ["melt and quench of 2 cells with the learned potential PET-MAD, 64 runs (154 atoms): 2,175 to 4,203 s each on 4 vCPUs (AMD EPYC, Intel Xeon).", "r²SCAN relaxation, 128 runs (154 atoms): 75 to 1,168 s each on 16 vCPUs (AMD EPYC, Intel Xeon).", "HSE06 single point, 4 runs (154 atoms): 345 to 671 s each on 16 vCPUs (AMD EPYC, Intel Xeon)."]}